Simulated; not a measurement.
{"formula": "Ni4GaAl3", "space_group": "R3", "property": "orbital make-up of the electronic states", "method": {"name": "r²SCAN, with Löwdin's projections of the states", "program": "our DFT code", "known_error": "In our tests on 61 crystals, our DFT code and VASP agreed within 0.05 eV on a centre and 1 point on a share nine times in ten, but another choice of orbitals often changes a share by 10 to 60% of itself, and typically moves a centre by 0.1 eV, or by 0.3 for an early metal's d and 0.7 for a metal's p."}, "notes": ["Our DFT code projects the states on free atoms' orbitals, made orthogonal by Löwdin's method, and our own script averages over energy, so counts and shares are approximate.", "A shell's centre is the mean energy of the middle 80% of its filled states, over all its element's atoms, and its marks are the means around their 10% and 90% points. Its count includes its share of the bonds, so a formally empty shell has one too.", "Energies are from the Fermi level, and states are counted down to −12 eV, or −17 for Ga 4s, Ga 4p and Al 3p. A shell may have gaps between its marks, so its centre is a mean and needn't be a level. Weight in a distant band can pull a mark far out, and the centre too.", "Densities of states are of both spins, and are converged to about 5%, except beside narrow peaks and in dips. Those at the Fermi level are averaged over about 0.1 eV, so beside a steep edge they take in its tail.", "The rest of the states lies in shells that aren't named, such as most elements' outer s, or in no orbital, as between the atoms. Most metals' empty p shells aren't projected on, so their neighbours' counts and shares take in part of that weight."], "caution": "The crystal's structure or ground state is in some doubt; see the notes after the results.", "structure": {"cell": {"a": 6.488, "c": 7.921}, "sites": [["Ni", "3a", 0, 0, 0], ["Ni", "9b", 0.0263, 0.7636, 0.4723], ["Ga", "3a", 0, 0, 0.6983], ["Al", "9b", 0.1049, 0.3972, 0.9053]], "relaxed_in": "r²SCAN", "starting_structure": "a calculated one from the Open Quantum Materials Database"}, "values": {"filled_shells": {"Ni 3d": {"electrons_per_atom": 8.9, "centre_eV": -2.05, "lower_mark_eV": -3.6, "upper_mark_eV": -0.9}, "Ga 4s": {"electrons_per_atom": 1.1, "centre_eV": -7.22, "lower_mark_eV": -10.2, "upper_mark_eV": -2.6}, "Ga 4p": {"electrons_per_atom": 2.5, "centre_eV": -4.1, "lower_mark_eV": -7.9, "upper_mark_eV": -0.9}, "Al 3p": {"electrons_per_atom": 2.3, "centre_eV": -4.1, "lower_mark_eV": -8.4, "upper_mark_eV": -0.9}}, "states_at_the_fermi_level_per_eV_per_atom": 0.29, "mean_states_per_eV_per_atom_in_ranges_from_the_fermi_level": {"−1.5 to 0 eV": 1.03, "−0.3 to 0 eV": 0.56, "0 to 0.3 eV": 0.15, "0 to 1.5 eV": 0.22}, "shares_at_the_fermi_level_percent": {"Ni 3d": 56, "Al 3p": 24, "Ga 4p": 8, "Ga 4s": 1, "the rest": 11}, "states_at_the_fermi_level_per_eV_per_atom_of_its_element": {"Ni 3d": 0.33, "Ga 4s": 0.03, "Ga 4p": 0.2, "Al 3p": 0.19}}, "ground_state": {"method": "r²SCAN", "program": "our DFT code", "energy_above_hull_meV_per_atom": 27, "magnetic_order": "none"}, "notes_on_the_results": {"notes": ["Within 1.5 eV of the Fermi level the density of states, per eV and atom and averaged over about 0.1 eV, is highest (2.40) at −1.45 eV. It stays above half of that from −2.98 to −1.07 eV, which reaches beyond those 1.5 eV. Within 1.5 eV of the Fermi level it is lowest (0.12) at +0.30 eV.", "The remaining notes are on the crystal's structure and ground state.", "Another structure of this formula, one from Alexandria in space group P4/mmm, lies 19 meV per atom below the crystal."]}, "run_times": {"this_property": ["Our DFT code, r²SCAN single point with density of states (8 atoms, 8×8×8 k-mesh, 14×14×14 k-mesh for the density of states): 41 s on 16 vCPUs (Intel Xeon)."]}}